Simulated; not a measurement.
{"formula": "Sr3YMn2O8", "space_group": "Amm2", "property": "orbital make-up of the electronic states", "method": {"name": "r²SCAN+U (U = 1.7 eV on Mn), with Löwdin's projections of the states", "program": "our DFT code", "known_error": "In our tests on eleven compounds of Cr to Ni, VASP's U, which acts on other orbitals than our DFT code's, gave the d states 1 to 9 points more of the valence edge, in one made the lowest empty state another band's, and moved the d states' centre up by up to 0.4 eV and the anion's p down by up to 0.6 in the five where those were compared, while another choice of orbitals often changes a share by 10 to 60% of itself."}, "notes": ["Our DFT code projects the states on free atoms' orbitals, made orthogonal by Löwdin's method, and our own script averages over energy, so counts and shares are approximate.", "A shell's centre is the mean energy of the middle 80% of its filled states, over all its element's atoms, and its marks are the means around their 10% and 90% points. Its count includes its share of the bonds, so a formally empty shell has one too.", "What a shell has below the lowest energy that is counted, as in the 2s bands of N, O and F, is left out, so its count can be short.", "Energies are from the Fermi level, and states are counted down to −12 eV. A shell may have gaps between its marks, so its centre is a mean and needn't be a level. Weight in a distant band can pull a mark far out, and the centre too.", "The U lowers the filled states of the shell that it acts on and raises the empty ones, so these figures depend on its size.", "Densities of states are of both spins, and are converged to about 5%, except beside narrow peaks and in dips. Those at the Fermi level are averaged over about 0.1 eV, so beside a steep edge they take in its tail.", "The rest of the states lies in shells that aren't named, such as most elements' outer s, or in no orbital, as between the atoms. Most metals' empty p shells aren't projected on, so their neighbours' counts and shares take in part of that weight.", "The empty d shell of Sr is projected on for the shares, and not for the counts.", "The d shells of Sr and Y are wide enough to take in part of the neighbours' states, so their weight in the filled states and at the Fermi level can be too high.", "The remaining notes are on the crystal's structure and ground state.", "r²SCAN+U can choose the wrong magnetic order, or give one to a crystal that really has none."], "caution": "The crystal's structure or ground state is in some doubt; see the notes after the results.", "values": {"filled_shells": {"Y 4d": {"electrons_per_atom": 1.2, "centre_eV": -3.96, "lower_mark_eV": -6.1, "upper_mark_eV": -2.5}, "Mn 3d": {"electrons_per_atom": 4.9, "centre_eV": -4.83, "lower_mark_eV": -6.8, "upper_mark_eV": -1.9}, "O 2p": {"electrons_per_atom": 5.1, "centre_eV": -3.68, "lower_mark_eV": -6.1, "upper_mark_eV": -2.2}}, "states_at_the_fermi_level_per_eV_per_atom": 0.052, "mean_states_per_eV_per_atom_in_ranges_from_the_fermi_level": {"−1.5 to 0 eV": 0.046, "−0.3 to 0 eV": 0.046, "0 to 0.3 eV": 0.064, "0 to 1.5 eV": 0.077}, "shares_at_the_fermi_level_percent": {"Mn 3d": 54, "O 2p": 36, "Sr 4d": 1, "Y 4d": 1, "the rest": 8}, "states_at_the_fermi_level_per_eV_per_atom_of_its_element": {"Sr 4d": 0.003, "Y 4d": 0.006, "Mn 3d": 0.19, "O 2p": 0.033}}, "structure": {"cell": {"a": 5.442, "b": 5.436, "c": 12.146}, "sites": [["Sr", "2a", 0, 0, 0], ["Sr", "2a", 0, 0, 0.2875], ["Sr", "2b", 0.5, 0, 0.4967], ["Y", "2b", 0.5, 0, 0.7766], ["Mn", "2a", 0, 0, 0.6428], ["Mn", "2b", 0.5, 0, 0.1421], ["O", "2a", 0, 0, 0.4859], ["O", "2a", 0, 0, 0.8031], ["O", "2b", 0.5, 0, 0.3002], ["O", "2b", 0.5, 0, 0.9659], ["O", "8f", 0.2589, 0.2429, 0.6481]], "relaxed_in": "r²SCAN+U (U = 1.7 eV on Mn)", "starting_structure": "a guess, made by putting other elements into another crystal's structure, and relaxing or resizing it with learned potentials"}, "ground_state": {"method": "r²SCAN+U", "program": "our DFT code", "energy_above_hull_meV_per_atom": 26, "magnetic_order": "ferromagnetic", "kind_of_order_is_decided_in_this_method": false}, "notes_on_the_results": {"notes": ["Within 1.5 eV of the Fermi level the density of states, per eV and atom and averaged over about 0.1 eV, is highest (0.17) at the upper end of that range. Within 1.5 eV of the Fermi level it is lowest (0.006) at +1.00 eV.", "The remaining notes are on the crystal's structure and ground state.", "The magnetic order is undecided, since the lowest states are too close to rank with confidence.", "The electrons with a U may settle in several states, and this is the lowest that a search found in this cell.", "The crystal comes out as a metal with its U, which suits insulators: a U favours moments, and an order of charges or orbitals that would open a gap can be missed."]}, "run_times": {"this_property": ["Our DFT code, r²SCAN+U single point with density of states, 2 runs (14 atoms, 7×7×7 k-mesh, 2,028-point k-mesh for the density of states, spin-polarised): 2.3 to 2.5 min each on 16 vCPUs (AMD EPYC).", "Of these, the runs added for the analysis of the shells (methods run: r²SCAN+U) used 39 vCPU-minutes.", "Of these, the runs added for the analysis of the Fermi level (methods run: r²SCAN+U) used 37 vCPU-minutes.", "A calculation may also rest on runs that weren't added for it."]}}